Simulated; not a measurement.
{"material": "amorphous SiO₂/largely crystalline HfO₂ with an oxide layer of 50% Ge and 50% Tl", "family": "dipole layers between amorphous silica and largely crystalline hafnia", "design": {"dopant": "Tl", "codopant": "Ge", "share": 50}, "added_cations_1e14_per_cm2": {"Ge": 3.63, "Tl": 3.63}, "method": "Learned potentials made this structure. NEP89 quenched the two films, and PET-MAD relaxed them, and then, with every mass set to 25 u, melted the middle of the stack at 5000 K, held it at 3200 K for 4.5 ps, cooled it to 1400 K in 9 ps and then to 100 K, and relaxed it. r²SCAN at 500 eV (PAW, Γ point, dipole correction) then relaxed it for up to 12 steps, towards 0.12 eV/Å. Atoms tagged 0 stayed where the potentials put them, and those tagged 2 moved as one body. The undoped stacks' and crystalline oxides' values were calculated beforehand in the DFT code, with the same PAW files. A threshold shift is the vacuum step of a blank, which is the same stack with a layer of HfO₂, less this stack's.", "check_against_measurements": "This method missed its check: for six elements, differences between mean shifts were 0.32 V off, where 0.25 was allowed and predicting no change gives 0.44. That supports a large change's direction, and not its size. The other quantities are unchecked. No measured shift was compared for Ge. No measured shift was compared for Tl.", "limits": "There is no silicon channel, gate metal or fixed charge, and the layer was put at the interface by hand. The potentials have no explicit long-range electrostatics. PET-MAD's energies favour large dipoles more than r²SCAN's do, so it probably exaggerates differences between layers. The slab's free faces can set its gap. The melt's height is fixed by an assumed volume for each oxide, which the added thickness mostly repeats.", "note": "This is one small glass. Its step scatters from glass to glass by 0.6 to 1.2 V, depending on the layer, so only the mean of many is a prediction. A state's shares are as the DFT code divides it among the atoms, and another division would give other shares.", "zero_of_the_shifts": "The blank only adds HfO₂ to HfO₂, which should shift nothing, yet its vacuum step lies 0.26 ± 0.05 V from that of the stack with no layer, for an unknown cause. So the zero of these shifts is unsure by about that much, and those from the blank were mostly more negative than the measured ones.", "threshold_shift_of_all_cells_V": {"mean": -0.809, "standard_error": 0.084, "cells": 128, "mean_from_the_stack_with_no_layer": -0.544}, "r2SCAN": {"vacuum_step_hafnia_less_silica_eV": -1.05, "slab_gap_eV": 3.543, "highest_filled_state_shares": {"Si": 0.03, "O": 0.65, "Hf": 0.01, "Tl": 0.31, "Ge": 0.0}, "lowest_empty_state_shares": {"Si": 0.01, "O": 0.47, "Hf": 0.33, "Tl": 0.08, "Ge": 0.11}, "threshold_shift_V": -0.815, "largest_force_left_eV_per_angstrom": 0.096, "dopants": {"Ge": {"effective_coordination_number": 3.96, "oxygen_bond_angstrom": 1.752, "share_of_its_oxygens_on_Si": 0.36, "share_of_its_oxygens_on_Hf": 0.5}, "Tl": {"effective_coordination_number": 3.71, "oxygen_bond_angstrom": 2.71, "share_of_its_oxygens_on_Si": 0.44, "share_of_its_oxygens_on_Hf": 0.44}}, "Si_O_Si_bridges": 43, "oxygens_on_one_Si": 10, "O_O_bonds": 0}, "structure_from_the_learned_potentials": {"cell_angstrom": [10.5, 10.5, 29.0], "elements": "Si O O O O Si O Si O O O O O O O O Si O O O O Si Si O Si Si Si Si O O O O O O O O O Si O O O Si Si O O O Si O Si Si Si Si O O Si O O O O O O O Si Si O O Si Si O Si O O O O O O O Hf O O O O O O Hf Hf Hf Hf Hf Hf Hf O O Hf Hf Hf Hf Hf Hf Hf Hf Hf Hf O O O O O Hf O O O Hf O O Hf O O O O O O O O O O O O O Hf O O Hf O O O O O Hf O O O O O Tl O Tl O Tl O O O O O Ge Tl O O Ge O Ge Ge", "tags": "000001100110010111111111100010001000000110111110011101001001010011111110221112121112121112222121111112212212211121221112221222122211222211122112111111111111111111", "positions_angstrom": [[9.438, 1.567, 7.268], [3.667, 6.087, 7.428], [10.252, 8.343, 5.648], [7.912, 2.169, 7.421], [0.241, 3.894, 8.549], [2.564, 8.358, 12.83], [10.367, 10.399, 15.406], [0.986, 3.529, 7.176], [6.335, 0.138, 7.183], [6.364, 6.089, 11.821], [9.092, 10.104, 12.995], [3.45, 8.221, 8.951], [4.907, 9.695, 5.291], [1.398, 2.039, 10.748], [9.073, 8.654, 8.147], [0.043, 6.232, 12.838], [0.63, 6.8, 11.412], [0.228, 4.587, 14.972], [0.798, 5.487, 10.475], [5.619, 10.06, 13.826], [3.391, 9.676, 12.394], [6.224, 7.273, 10.784], [8.38, 3.411, 11.71], [3.503, 7.436, 13.743], [10.086, 4.924, 9.564], [6.342, 1.71, 7.538], [2.511, 9.424, 8.361], [1.383, 8.343, 5.851], [1.167, 8.828, 13.513], [2.467, 2.821, 7.298], [5.47, 8.047, 7.231], [5.261, 2.635, 6.722], [6.844, 2.895, 11.423], [9.355, 0.16, 6.488], [1.267, 4.969, 6.502], [10.402, 2.577, 6.412], [9.43, 6.233, 8.888], [3.481, 10.419, 5.703], [10.253, 1.352, 8.662], [1.87, 10.352, 9.459], [5.366, 6.668, 9.49], [2.72, 5.62, 6.181], [5.877, 10.108, 15.465], [8.93, 4.153, 10.389], [5.194, 0.763, 11.463], [7.614, 0.407, 10.758], [8.965, 0.477, 11.634], [7.583, 8.795, 5.902], [6.082, 9.27, 6.367], [6.384, 1.488, 10.669], [4.997, 9.89, 12.32], [9.047, 7.689, 9.45], [2.229, 6.995, 5.417], [10.232, 10.478, 10.794], [9.071, 9.065, 6.559], [2.196, 9.582, 5.132], [1.111, 1.162, 13.287], [1.453, 8.596, 7.457], [3.56, 4.339, 5.515], [7.601, 7.826, 10.109], [3.37, 10.364, 7.343], [2.091, 7.451, 11.565], [4.518, 7.212, 8.24], [3.714, 2.834, 6.201], [5.157, 0.834, 16.236], [10.121, 7.847, 10.682], [1.706, 2.368, 12.34], [10.332, 4.706, 13.392], [3.221, 2.678, 12.691], [0.706, 0.873, 9.882], [5.982, 1.841, 9.14], [3.457, 1.497, 5.272], [0.216, 9.798, 21.841], [3.72, 2.024, 22.049], [8.767, 4.324, 13.006], [7.092, 0.854, 18.427], [4.643, 0.957, 19.184], [7.218, 0.552, 23.43], [10.254, 5.517, 17.751], [7.214, 9.798, 21.843], [7.498, 10.241, 15.679], [4.055, 6.329, 17.601], [1.876, 3.463, 20.205], [5.466, 6.959, 23.861], [7.054, 4.748, 19.747], [3.718, 0.55, 23.428], [8.791, 1.93, 18.615], [7.34, 9.883, 19.764], [4.043, 7.185, 15.625], [1.967, 8.389, 22.326], [8.967, 3.142, 22.345], [8.965, 4.516, 23.814], [1.968, 1.702, 23.865], [2.152, 7.441, 18.201], [5.467, 8.389, 22.325], [8.931, 7.258, 18.328], [0.163, 9.802, 19.687], [5.51, 2.129, 17.78], [5.433, 7.487, 18.572], [3.676, 4.473, 19.634], [3.468, 10.108, 19.789], [7.216, 5.808, 23.44], [3.716, 5.809, 23.439], [5.504, 8.835, 20.204], [8.966, 6.958, 23.861], [5.465, 9.763, 23.792], [8.919, 8.544, 20.147], [1.965, 4.516, 23.814], [5.468, 3.14, 22.346], [5.368, 5.973, 19.889], [9.011, 7.963, 16.398], [1.713, 0.461, 19.17], [0.216, 5.808, 23.438], [8.875, 5.834, 19.847], [3.715, 4.548, 21.86], [0.218, 0.552, 23.429], [9.207, 3.299, 20.112], [2.179, 7.508, 16.267], [8.255, 4.897, 15.739], [0.216, 4.55, 21.859], [5.466, 4.517, 23.814], [7.217, 4.55, 21.859], [1.908, 8.61, 20.247], [0.217, 2.027, 22.05], [8.97, 9.761, 23.793], [1.966, 6.958, 23.859], [5.656, 5.964, 15.26], [3.717, 7.272, 22.044], [0.216, 7.272, 22.042], [8.967, 8.387, 22.326], [7.218, 8.457, 18.322], [1.986, 5.801, 19.371], [1.969, 3.141, 22.345], [8.968, 1.701, 23.867], [7.216, 7.271, 22.042], [7.219, 2.026, 22.051], [7.279, 3.332, 18.321], [9.545, 0.007, 17.83], [0.242, 4.698, 19.776], [5.47, 1.701, 23.868], [1.968, 9.763, 23.794], [10.007, 2.893, 17.237], [0.25, 8.161, 18.414], [3.712, 9.797, 21.841], [4.299, 4.553, 11.223], [5.869, 3.42, 16.153], [3.584, 3.73, 14.867], [9.057, 0.623, 20.158], [1.799, 1.405, 16.832], [5.473, 3.453, 20.253], [0.831, 3.717, 12.641], [5.28, 8.681, 16.049], [3.726, 8.72, 18.366], [3.898, 3.365, 18.072], [0.212, 10.248, 13.717], [7.619, 7.119, 13.712], [6.95, 5.951, 17.853], [9.184, 2.035, 11.991], [9.035, 9.689, 16.317], [5.61, 8.624, 11.504], [6.603, 4.964, 16.331], [9.784, 4.443, 16.436]]}, "structure_after_r2SCAN": {"cell_angstrom": [10.5, 10.5, 29.0], "elements": "Si O O O O Si O Si O O O O O O O O Si O O O O Si Si O Si Si Si Si O O O O O O O O O Si O O O Si Si O O O Si O Si Si Si Si O O Si O O O O O O O Si Si O O Si Si O Si O O O O O O O Hf O O O O O O Hf Hf Hf Hf Hf Hf Hf O O Hf Hf Hf Hf Hf Hf Hf Hf Hf Hf O O O O O Hf O O O Hf O O Hf O O O O O O O O O O O O O Hf O O Hf O O O O O Hf O O O O O Tl O Tl O Tl O O O O O Ge Tl O O Ge O Ge Ge", "tags": "000001100110010111111111100010001000000110111110011101001001010011111110221112121112121112222121111112212212211121221112221222122211222211122112111111111111111111", "positions_angstrom": [[9.438, 1.567, 7.268], [3.667, 6.087, 7.428], [10.252, 8.343, 5.648], [7.912, 2.169, 7.421], [0.241, 3.894, 8.549], [2.384, 8.418, 12.781], [10.044, 10.402, 15.436], [0.986, 3.529, 7.176], [6.335, 0.138, 7.183], [6.305, 6.108, 11.817], [8.946, 10.101, 12.962], [3.45, 8.221, 8.951], [4.907, 9.695, 5.291], [1.303, 2.004, 10.835], [9.073, 8.654, 8.147], [-0.107, 6.206, 12.922], [0.459, 6.758, 11.481], [-0.091, 4.538, 15.061], [0.669, 5.435, 10.57], [5.32, 10.085, 13.787], [3.205, 9.694, 12.224], [6.152, 7.286, 10.775], [8.291, 3.384, 11.666], [3.353, 7.538, 13.699], [10.031, 4.896, 9.563], [6.342, 1.71, 7.538], [2.511, 9.424, 8.361], [1.383, 8.343, 5.851], [1.025, 8.888, 13.531], [2.467, 2.821, 7.298], [5.47, 8.047, 7.231], [5.261, 2.635, 6.722], [6.757, 2.863, 11.395], [9.355, 0.16, 6.488], [1.267, 4.969, 6.502], [10.402, 2.577, 6.412], [9.43, 6.233, 8.888], [3.481, 10.419, 5.703], [10.253, 1.352, 8.662], [1.85, 10.36, 9.451], [5.313, 6.627, 9.498], [2.72, 5.62, 6.181], [5.489, 10.228, 15.428], [8.836, 4.122, 10.337], [5.085, 0.763, 11.404], [7.532, 0.384, 10.71], [8.882, 0.451, 11.585], [7.583, 8.795, 5.902], [6.082, 9.27, 6.367], [6.305, 1.46, 10.639], [4.814, 9.896, 12.251], [8.972, 7.674, 9.443], [2.229, 6.995, 5.417], [10.161, 10.437, 10.767], [9.071, 9.065, 6.559], [2.196, 9.582, 5.132], [0.934, 1.171, 13.383], [1.453, 8.596, 7.457], [3.56, 4.339, 5.515], [7.494, 7.832, 10.028], [3.37, 10.364, 7.343], [1.899, 7.45, 11.578], [4.518, 7.212, 8.24], [3.714, 2.834, 6.201], [4.767, 0.99, 16.128], [9.944, 7.801, 10.756], [1.564, 2.35, 12.432], [10.14, 4.678, 13.448], [3.068, 2.675, 12.813], [0.668, 0.85, 9.904], [5.93, 1.839, 9.116], [3.457, 1.497, 5.272], [-0.314, 9.881, 21.823], [3.19, 2.107, 22.031], [8.608, 4.286, 12.985], [6.519, 0.991, 18.544], [3.936, 0.973, 18.872], [6.688, 0.635, 23.412], [9.97, 5.91, 17.646], [6.684, 9.881, 21.825], [7.105, 10.422, 15.659], [3.645, 6.369, 17.539], [1.38, 3.519, 20.186], [4.936, 7.042, 23.843], [6.593, 4.79, 19.729], [3.188, 0.633, 23.41], [8.267, 2.017, 18.677], [6.82, 9.95, 19.764], [3.712, 7.276, 15.61], [1.437, 8.472, 22.308], [8.437, 3.225, 22.327], [8.435, 4.599, 23.797], [1.438, 1.785, 23.847], [1.562, 7.437, 18.044], [4.937, 8.472, 22.307], [8.464, 7.41, 18.326], [-0.315, 9.921, 19.69], [5.011, 2.241, 17.724], [4.92, 7.537, 18.585], [3.173, 4.556, 19.622], [2.943, 10.117, 19.751], [6.686, 5.892, 23.422], [3.186, 5.892, 23.421], [4.954, 8.958, 20.175], [8.436, 7.041, 23.843], [4.935, 9.846, 23.774], [8.432, 8.625, 20.119], [1.435, 4.599, 23.796], [4.938, 3.224, 22.328], [4.885, 6.039, 19.902], [8.494, 8.1, 16.395], [1.203, 0.583, 19.226], [-0.314, 5.891, 23.42], [8.442, 5.867, 19.714], [3.185, 4.632, 21.842], [-0.312, 0.635, 23.411], [8.55, 3.387, 20.188], [1.785, 7.494, 16.131], [7.898, 4.857, 15.82], [-0.314, 4.633, 21.841], [4.936, 4.6, 23.796], [6.687, 4.634, 21.841], [1.364, 8.7, 20.243], [-0.313, 2.11, 22.032], [8.44, 9.844, 23.776], [1.436, 7.041, 23.841], [5.414, 6.156, 15.258], [3.187, 7.355, 22.026], [-0.314, 7.355, 22.024], [8.437, 8.471, 22.308], [6.696, 8.537, 18.334], [1.491, 5.834, 19.301], [1.439, 3.224, 22.327], [8.438, 1.784, 23.849], [6.686, 7.355, 22.025], [6.689, 2.11, 22.033], [6.806, 3.425, 18.243], [9.018, 0.212, 17.794], [-0.256, 4.666, 19.634], [4.94, 1.784, 23.85], [1.438, 9.846, 23.776], [9.72, 3.378, 17.775], [-0.227, 8.387, 18.324], [3.182, 9.88, 21.823], [4.349, 4.478, 11.187], [5.354, 3.595, 16.138], [3.187, 4.048, 14.765], [8.528, 0.707, 20.172], [1.609, 1.676, 17.043], [4.978, 3.487, 20.192], [0.682, 3.697, 12.75], [4.848, 8.843, 16.066], [3.147, 8.686, 18.356], [3.386, 3.482, 18.031], [0.018, 10.262, 13.78], [7.403, 7.199, 13.77], [6.5, 6.03, 17.872], [9.107, 2.013, 11.926], [8.62, 9.822, 16.291], [5.509, 8.635, 11.483], [6.219, 5.062, 16.349], [9.466, 4.66, 16.524]]}, "run_times": ["melt and quench of 2 cells with the learned potential PET-MAD, 64 runs (162 atoms): 2,270 to 5,699 s each on 4 vCPUs (AMD EPYC, Intel Xeon).", "r²SCAN relaxation, 128 runs (162 atoms): 89 to 699 s each on 16 vCPUs (AMD EPYC, Intel Xeon).", "HSE06 single point, 4 runs (162 atoms): 408 to 1,136 s each on 16 vCPUs (AMD EPYC, Intel Xeon)."]}